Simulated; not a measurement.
{"formula": "V2O5", "space_group": "C2/m", "property": "point defect", "of": {"defect": "Nb on V's site"}, "method": {"name": "r²SCAN+rVV10 supercell at one k-point, searched from several starting structures in PBEsol, relaxed in VASP, given its energies by single points in our DFT code, corrected for its size, and set against HSE06's band edges", "program": "VASP 6.6.1 for the supercells' structures, with our DFT code for their energies, our DFT code for the band edges and the permittivity, and pydefect 0.10.1 for the correction", "known_error": "This sort of defect wasn't checked systematically, but donors' levels deeper than 0.1 eV were 0.4 eV from measured ones on average, and anion vacancies' 0.6 eV; formation energies were 0.5 eV off for Schottky and Frenkel pairs, nearly all in halides, and a like calculation of neutral oxygen vacancies was 0.8 eV off. All those tests but the oxygen vacancies' had VASP's energies for the supercells, and not our DFT code's. The cells weren't relaxed again in our DFT code, which would usually change the energies only slightly."}, "notes": ["Charges from +2 to −2 were calculated, in a supercell of 70 atoms whose images lie 10.4 Å apart. There, at one mean-value k-point, away from Γ, VASP relaxed 15 defect structures with PBEsol, and then, with r²SCAN+rVV10, the best at each charge that the defect held. A relaxation stops, often at its first step in the second functional, once it is predicted to gain under 4 meV more in the first or 8 meV in the second, and that gain is counted. One that runs out of steps may have up to 50 meV left. The size correction (after Kumagai and Oba) uses a static permittivity of 5 to 25 by axis.", "Where Nb has a partly filled d or f shell, its levels are less sure, since r²SCAN misplaces such a shell.", "The remaining notes are on the crystal's structure and ground state.", "The gap in r²SCAN+rVV10 is typically 20 to 30% too narrow, by our tests."], "caution": "Some of these results are doubtful; see the notes after them.", "structure": {"cell": {"a": 11.509, "b": 3.539, "c": 4.241, "beta": 90.38}, "sites": [["V", "4i", 0.1483, 0, 0.1091], ["O", "2a", 0, 0, 0], ["O", "4i", 0.1467, 0, 0.4811], ["O", "4i", 0.3186, 0, 0.9988]], "relaxed_in": "r²SCAN+rVV10", "starting_structure": "a calculated one from the Materials Project"}, "values": {"host_band_gap_eV": 3.14, "stable_charges": [2, 0], "transition_levels": [{"charges": "+2/0", "above_valence_band_eV": null, "below_conduction_band_eV": null}], "formation_energy_with_fermi_level_at_valence_band_top_eV": {"+2": null, "0": 0.72}, "formation_energy_with_fermi_level_in_mid_gap_eV": 0.72, "growth_for_these_energies": {"chemical_potentials_from_elements_at_0_K_eV": {"Nb": -7.76, "V": -6.04}, "in_equilibrium_with": ["solid V₃O₇ from the Materials Project", "solid NbVO₅ from the Materials Project"]}}, "ground_state": {"method": "r²SCAN+rVV10", "program": "our DFT code", "energy_above_hull_meV_per_atom": 15, "magnetic_order": "none"}, "notes_on_the_results": {"notes": ["Aligned by the mean electrostatic potential, HSE06's valence-band top lies 0.67 eV below r²SCAN+rVV10's, and its conduction-band bottom 0.59 eV above r²SCAN+rVV10's, whose gap is 1.87 eV with the supercell's settings. Unless it is said below, a deep level stays put while those edges move, so its depth changes by that edge's shift.", "The formation energies and levels are from single points in our DFT code with r²SCAN+rVV10, at the same k-point, on the structures that VASP relaxed: the perfect cell's and the defect's at charges of +2, +1 and 0, and also as the trapped hole distorts it. The elements' energies are our DFT code's too, as the chemical potentials are. The structures, the spins, the orbitals that decide which states count and the relaxation that follows a capture are VASP's. So are r²SCAN's own gap and band edges above, and the energy by which the perfect crystal traps a carrier, which therefore compares only roughly with the energies here.", "At a charge of 0, it has 5 O at 1.76 to 2.13 Å, where V had 5 O at 1.58 to 2.02 Å. At a charge of +2, it has 6 O at 1.91 to 2.02 Å, where V had 5 O at 1.58 to 2.02 Å, and lies 0.8 Å off the site, and one O atom has moved 1.5 Å off its site.", "By these energies the crystal can't form from O₂ at 1000 K and 1 bar (−1.10 eV for O), so the growth that needs the least of that gas is taken, whether or not it is the best.", "The following capture's numbers are only for information, and aren't settled, since one of its two states is never stable. At a charge of +1 the defect can capture an electron from the conduction-band bottom, which frees 2.60 eV. The atoms then move, by 2.2 amu^½ Å in mass-weighted distance, and give 0.71 eV to phonons, so the emission peaks at 1.90 eV. Of that relaxation, 0.23 eV is the correction for the cell's size, mostly for the ions' polarisation beyond it. The motion and its forces are only those within the cell. By the forces that set off that motion, the phonons' mean energy is 67 meV, and so the Huang–Rhys factor is 11. That makes the band 0.51 eV wide at half its height in the cold, and 0.55 eV at 300 K. The two states' parabolas cross 1.3 eV up, which is the classical barrier to capture without light. Any error in HSE06's gap passes into these energies. This capture is at the level (+1/0), 0.53 eV above the valence-band top and 2.60 eV below the conduction-band bottom. That isn't among the levels above, since the state at a charge of +1 didn't come out stable. In that state the hole traps itself. 51% of its orbital is on one O, with 35% in all on three more O nearby. The first O's 2 bonds to V, of 1.76 Å, lengthen by 0.06 Å.", "With the Fermi level at the valence-band top, the formation energy is 0.19 eV at a charge of +1. By these runs that charge is never stable.", "With the Fermi level near enough to the valence-band top its energy is below zero, so it would form until it had pushed the Fermi level back.", "By this method, but for the move of the valence-band top to HSE06's, the last hole at a charge of +2 is bound hardly more deeply, if at all, than one that traps itself in the perfect crystal, which gains 0.32 eV with its self-interaction avoided. So it may belong or pass to the host, and that charge may not be stable. An electron that might trap itself beside it wasn't sought. This Nb has no valence electron left to give once the defect's charge is 0, so at +2 the further holes are on the host's atoms, some of which may have formed a new bond. Only the nearest neighbours are listed, so longer bonds may be left out. In such a compound of V, HSE06's gap may be too wide as well as too narrow, and the levels' depths err with it. The edges' error also passes into the formation energies of charged states, and of those with a shallow or localised carrier.", "With two or more holes, this defect may have a lower structure than the search found, since the atoms around it can then bond or move in more ways than were tried. So the values that this is likeliest to change aren't given, and the others are for the structures that were found.", "The remaining notes are on the crystal's structure and ground state.", "The crystal's relaxation began in space group P-1 with 14 atoms in the primitive cell, and ended within 0.03 Å of the higher symmetry of space group C2/m.", "The crystal lies 15 meV per atom above another structure of this formula, one from our own calculations in space group P4/n."]}, "run_times": {"this_property": ["Our DFT code, r²SCAN single point, 2 runs (7 atoms): 4 s (120 k-points) and 8 s (480 k-points) on 4 vCPUs (AMD EPYC).", "Our DFT code, r²SCAN single point with band energies, 3 runs (7 atoms): from 4 s (192 k-points, bands at 4 k-points) to 7 s (120 k-points, bands at 165 k-points) on 4 vCPUs, summing to 16 s.", "Our DFT code, HSE06 single point with band energies (7 atoms, 120 k-points, bands at 3 k-points): 30 s on 16 vCPUs (AMD EPYC).", "Our DFT code, r²SCAN DFPT Γ-point phonons, permittivity and Born charges with their ground state (7 atoms, 200 k-points, further k-points of its own for the field's response): 40 s on 4 vCPUs (Intel Xeon 6975P-C).", "pydefect, finite-size charge corrections, 24 runs: 2 to 4 s each on 4 vCPUs, summing to 59 s.", "Our DFT code, r²SCAN+rVV10 single point, 5 runs (70 atoms, 1 k-point): from 16 s to 1.8 min (spin-polarised, charged cell) on 4 vCPUs (Intel Xeon), summing to 4.1 min.", "Our DFT code, r²SCAN+rVV10 single point with band energies, 2 runs (7 atoms, 192 k-points): 4 s (bands at 4 k-points) and 12 s (bands at 20 k-points) on 4 vCPUs (Intel Xeon).", "Its runs, timed or not, include those on the perfect crystal, and any on an element, but not those behind its hull of competing phases."]}}